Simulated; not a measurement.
{"film": "amorphous Ga–Zn oxide (Ga:Zn = 2:1)", "defect": "an oxygen vacancy", "series": "Oxygen vacancies in amorphous Ga–Zn oxide (Ga:Zn = 2:1), from site to site", "method": "Plane-wave PAW DFT in our DFT code, at the one k-point (¼, ¼, ¼) and at the film's own fixed lattice. r²SCAN found the structures, with the middle of a smooth cutoff at 330 eV in the searches and then at 540 eV. HSE06, DD-PBE0 and HISS are single points at those structures, at 510 eV. DD-PBE0 has 1/ε∞ = 0.313 of exact exchange, by the film's calculated ε∞, and HISS is a double range-separated hybrid. An even number of electrons was relaxed without spin, and then tested for a lower magnetic state in r²SCAN, but in the hybrids only at saddles with a narrow gap. \"HSE06, relaxed\" is no single point, but has each structure converged again in HSE06. At each charge DFT relaxed starting structures about the site, and for a full shell that stayed there a learned potential proposed more. The lowest form at the site was taken, which needn't be the lowest in the cell. Where hops were searched, it then settled, step by step, into any lower minimum that it reaches with its electrons kept, either over less than 0.2 eV or, if that minimum is no hop away, by a way no higher than its lowest hop. Values are for the settled form unless they say otherwise. A vacancy lies at that O site of the perfect film which is left over when all O are matched to those by the least movement, so it can move while trapped electrons stay on some of the same metals. An ionised one often settles at another site, and its main level then includes that move. Annealing, which wasn't done, would let an ionised one find lower sites and the glass close up further about it, and so raise its levels. A formation energy has the Fermi level at the conduction edge, counts O from ½O₂ and H from ½H₂ at rest, and has Kumagai and Oba's correction for a charge's images. A level (q/q′) is the Fermi level at which those charges tie. Levels are counted from the same method's conduction edge in the perfect cell, with its atoms at rest, so a negative one is in the gap and a positive one in the band. That edge is at Γ, from a 2×2×2 mesh. Electrons that spread over more than a quarter of the atoms are the band's, and give no value. Atoms' shares and charges, lengths and harmonic wavenumbers are r²SCAN's. A free energy adds the ideal gas and three modes for each atom that comes or goes, and no other change in the film's vibrations or edges. To see whether the glass itself had relaxed, each full shell's form was undone, with any missing O put back in the best of up to 25 holes. A form one hop away wasn't, and may include such a gain. It's the end of one of the lowest few hops, and others may end lower. In, Ga and Zn count as bonded to O within 2.65, 2.35 and 2.5 Å, and to H within 2.45, 2.2 and 2.25. A bond to O is broken or made if it passes that by 0.15 Å on both sides. Coordinates are in Å from the O, the vacant site, the H or the middle of two H.", "film's_making": "The film is modelled by 8 cubic, periodic and stoichiometric cells of 168 atoms, with no surface and no hydrogen of their own. A learned potential cooled each from a melt, at 10 K/ps from 1,900 to 700 K, at no pressure. r²SCAN relaxed the cells to zero pressure, though a cube keeps a shear stress of about 1 GPa, and aged them: it put a vacancy (neutral, and +2) or a proton at each O, or a hydride beside each metal atom, relaxed, undid that and relaxed again, and kept any form that was over 0.04 eV lower with no O–O or metal–metal bond. A wider search can still find lower ones. A sputtered or ALD film isn't made so, and its structure may differ.", "known_errors": "At 34 sites r²SCAN's search was repeated with twice the effort and another seed. Of their 60 forms, 49 kept their energy within 0.05 eV. Seven came out lower, by up to 0.4 eV (about 30% of r²SCAN's gap), and four higher, by up to 0.75. Forms in five compositions were relaxed again in cells eight times as large, in r²SCAN at the lower cutoff and with no new search. Some bare vacancies then gave their electrons to the band, and fell by 0.4 to 1.5 eV (30% of r²SCAN's gap or more), so the small cell can hold forms that a film wouldn't. They were all three neutral ones whose filled level lay within 0.3 eV of the conduction edge, three of 13 from there to 0.7, and seven of nine at +1 within 0.6, but none of 13 deeper forms. With electrons kept at the defect, 39 levels moved by 0.05 eV (root mean square; 4% of that gap), and 81 formation energies by 0.06, but 20 others, in which more than five atoms move over 0.5 Å, by 0.18 (15%). At the same structures, 16 r²SCAN levels differed in VASP by 0.04 eV, and 40 formation energies by 0.07 (root mean squares; 3 and 5% of the gap). From each method's conduction edge, 29 levels lay on average 0.57 eV higher in r²SCAN than in the RPA with G₀W₀'s edge, and 0.40 higher in HSE06 (19 and 14% of G₀W₀'s gap). DD-PBE0's and HISS's differed from the RPA's by 2 and 5% of it (root mean squares), though their gaps are 17% wider. Where the ionised vacancy barely stays at its site, how far it settles depends on the search. ", "lab_check": "We found no measured thermodynamic level or formation energy of this defect in an amorphous film, so those and their trends with composition are unchecked. In crystalline ZnO, each method makes the vacancy deep, with no stable +1 charge, as is observed. Its filled level's depth there was 32% (1.0 eV) less than its absorption peak's energy in HSE06, which misses our bar of 0.8 eV, and 9 to 11% less in DD-PBE0 and HISS. With no bar set, 53 neutral vacancies' filled levels in amorphous InGaZnO₄ were compared with the mean optical depths of states in two sorts of transistor, which were put down to vacancies only by comparison with DFT. On average HSE06's were 17 and 31% too shallow, DD-PBE0's 36 and 13% too deep, and HISS's within 15%. HSE06's gap of amorphous InGaZnO₄ is 21% under measured ones, and DD-PBE0's and HISS's are 8 to 9% over.", "cell": {"atoms": "Ga48 Zn24 O96", "side_Å": 12.94, "film's_density_g/cm³": 5.08}, "site": "cell 8, site 138 (Ga2Zn2), an O that was chosen at random, apart from its cell's others, but its defect then led to a lower form of the cell, in which it needn't be a typical one", "that_O_in_the_perfect_film": {"its_metals_(and_how_many_O_each_has)": "Ga at 1.94 Å (5 O), Zn at 1.97 Å (4 O), Zn at 1.98 Å (4 O), Ga at 2.13 Å (5 O)", "Bader_charge_e": -1.3, "electron's_potential_energy_over_the_mean_at_O_eV": -0.34, "atoms_within_3.5_Å_xyz": "O 0.00 0.00 0.00; Ga -0.01 -0.73 -1.80; Zn 1.62 1.07 0.32; Zn -1.25 1.14 1.02; Ga -0.23 -1.49 1.51; O -1.80 -0.51 1.91; O 1.31 -2.07 -1.28; O 1.32 -1.01 2.44; O -1.22 0.19 -2.80; O 0.16 1.70 2.55; O 3.08 0.06 -0.37; O -0.46 -3.03 0.58; O 1.55 -0.01 -2.81; O 1.20 2.99 0.33; O -0.93 -2.41 -2.20"}, "cell's_gap_eV": {"r²SCAN": 1.86, "HSE06": 3.09, "DD-PBE0": 4.43, "HISS": 4.01, "HSE06, relaxed": 3.12}, "calculated_static_permittivity_in_the_correction": 10.4, "charges": [{"charge": "+2", "starting_structures": "28, of which 2 went to another place or bonding", "film's_change": {"furthest_move": "Zn by 1.64 Å", "move_over_0.5_Å": "3 Zn and 4 O", "bonds_broken": "3 Ga–O and 2 Zn–O", "bonds_made": "3 Zn–O"}, "atoms_within_3.5_Å_xyz": "Ga 0.00 -0.70 -1.99; Zn -2.09 0.74 0.05; O -1.39 0.40 -1.72; O 1.17 -1.72 -0.94; O -1.72 -0.45 1.54; Ga -0.31 -1.62 1.79; O 1.23 -1.05 2.63; O -0.54 -3.01 0.63; O 3.10 0.22 -0.36; O 0.36 1.73 2.59; O 1.37 0.06 -3.03; Ga 2.92 -1.33 -1.34; O -0.72 -2.38 -2.46", "formation_energy_eV": {"r²SCAN": 4.41, "HSE06": 4.75, "DD-PBE0": 5.96, "HISS": 5.77, "HSE06, relaxed": 4.78}, "of_which_the_images'_correction_in_r²SCAN_eV": 0.4}, {"charge": "+1", "starting_structures": "5, of which 1 gave electrons to the conduction band", "trapped_electrons": {"of_the_highest_filled_level": "Zn with 3 O has 27% (and gains 0.39 e), Zn with 3 O has 13% (and gains 0.15 e)", "closest_of_those_metals": "Zn–Zn at 2.86 Å, against 2.96 in the perfect film"}, "film's_change": {"furthest_move": "O by 1.18 Å", "move_over_0.5_Å": "1 O and 2 Zn", "bonds_broken": "2 Ga–O and 2 Zn–O", "bonds_made": "1 Zn–O"}, "trapped_electrons'_Kohn–Sham_level_eV": {"r²SCAN": -0.87, "HSE06": -1.46, "DD-PBE0": -2.6, "HISS": -1.98, "HSE06, relaxed": -1.46}, "formation_energy_eV": {"r²SCAN": 4.89, "HSE06": 4.99, "DD-PBE0": 5.69, "HISS": 5.79, "HSE06, relaxed": 5.0}, "of_which_the_images'_correction_in_r²SCAN_eV": 0.12}, {"charge": "0", "starting_structures": "34", "trapped_electrons": {"of_the_highest_filled_level": "Zn with 2 O has 19% (and gains 0.60 e), Zn with 3 O has 15% (and gains 0.36 e), Ga with 4 O has 10% (and gains 0.34 e)", "closest_of_those_metals": "Zn–Zn at 2.42 Å, against 2.96 in the perfect film"}, "film's_change": {"furthest_move": "Zn by 0.48 Å", "bonds_broken": "1 Zn–O"}, "atoms_within_3.5_Å_xyz": "Zn 1.27 0.99 -0.01; Zn -1.02 1.03 0.75; Ga -0.02 -0.61 -1.75; O -1.68 -0.52 1.72; O 1.24 -1.89 -0.99; Ga -0.26 -1.74 1.82; O 2.97 0.16 -0.34; O 1.29 -1.07 2.52; O 0.22 1.68 2.51; O -1.27 0.20 -2.81; O 1.54 -0.01 -2.83; O -0.48 -3.13 0.68; O 1.33 3.03 0.30; O -0.85 -2.35 -2.19; O -2.27 2.55 0.68", "trapped_electrons'_Kohn–Sham_level_eV": {"r²SCAN": -1.58, "HSE06": -2.34, "DD-PBE0": -3.52, "HISS": -2.94, "HSE06, relaxed": -2.31}, "formation_energy_eV": {"r²SCAN": 4.17, "HSE06": 4.0, "DD-PBE0": 4.13, "HISS": 4.4, "HSE06, relaxed": 3.99}}], "level_(+2/0)_from_the_conduction_edge_eV": {"r²SCAN": -0.12, "HSE06": -0.38, "DD-PBE0": -0.91, "HISS": -0.69, "HSE06, relaxed": -0.39}, "stable_charge_at_the_conduction_edge,_before_any_hop": {"r²SCAN": "0", "HSE06": "0", "DD-PBE0": "0", "HISS": "0", "HSE06, relaxed": "0"}, "those_methods_agree_on_it": true, "levels_with_every_charge_at_the_chosen_site_eV": {"(+2/+1)": {"r²SCAN": 0.48, "HSE06": 0.24, "DD-PBE0": -0.27, "HISS": 0.02, "HSE06, relaxed": 0.22}, "(+1/0)": {"r²SCAN": -0.72, "HSE06": -0.99, "DD-PBE0": -1.56, "HISS": -1.39, "HSE06, relaxed": -1.01}}, "correlation_energy_U_there,_the_second_electron's_level_less_the_first's_eV": {"r²SCAN": -1.19, "HSE06": -1.23, "DD-PBE0": -1.29, "HISS": -1.4, "HSE06, relaxed": -1.23}, "notes": ["Adding this defect and undoing it lowered the cell by 0.25 eV in r²SCAN, so the search began again from the lower cell, in which the chosen O may have moved, and all values are counted from that.", "At charge +2, the film doesn't go back once the defect is undone, but in r²SCAN stays 0.22 eV over where it began."], "note_on_the_runs": "A run of rough relaxations has up to four, with the time of all and the steps of the longest.", "run_times": ["rough r²SCAN relaxations of a search, in our DFT code, 61 runs (167 to 168 atoms): 64 to 4,123 s each on 4 vCPUs (AMD EPYC, Intel Xeon).", "relaxations with a learned potential, and not DFT, 4 runs (167 atoms): 4 to 7 s each on one shared H100.", "r²SCAN relaxation and single point, in our DFT code, 5 runs (167 to 168 atoms): 240 to 770 s each on 8 vCPUs (AMD EPYC 9755, Intel Xeon).", "rough r²SCAN relaxations of a search, in our DFT code, 3 runs (167 to 168 atoms): 10 to 23 s each on one H100.", "single points in HSE06, DD-PBE0, HISS, with the search for lower states, in our DFT code, 4 runs (167 to 168 atoms): 37 to 99 s each on one H100.", "HSE06 relaxation and single point, in our DFT code, 4 runs (167 to 168 atoms): 20 to 45 s each on one H100.", "r²SCAN relaxation and single point, in our DFT code, 2 runs (167 to 168 atoms): 13 to 16 s each on one H100.", "rough r²SCAN relaxations of a search, in our DFT code, 4 runs (167 atoms): 106 to 323 s each on 8 vCPUs (AMD EPYC 9755).", "the molecule O₂ in each method, in our DFT code (2 atoms): 43 s on one H200.", "r²SCAN force constants by finite differences, in our DFT code (168 atoms): 351 s on 8 vCPUs (AMD EPYC 9755).", "single points in r²SCAN, HSE06, DD-PBE0, HISS, with the search for lower states, in our DFT code (168 atoms): 119 s on one H100.", "single points in HSE06, with the search for lower states, in our DFT code (168 atoms): 39 s on one H100."]}